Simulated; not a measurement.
{"formula": "BiGa2Al(BO3)4", "space_group": "C2", "property": "vacancy", "of": {"defect": "Al vacancy", "charge": 0}, "method": {"name": "r²SCAN supercell, relaxed in a fixed cell", "program": "dft", "known_error": "In 25 pure metals the vacancy's energy was 0.3 eV from the measured one on average and up to 1.1 eV off, and five vacancies other than O's in compounds with a gap were 0.2 to 1.1 eV too low; no alloy or metallic compound was checked, and of magnetic compounds only two oxides, whose O vacancies were 0.3 and 0.9 eV too high."}, "notes": ["It is in a supercell of 120 atoms that repeats every 11.2 Å.", "In the compound the chemical potential of Al is at most its element's, and wherever it is lower, the vacancy costs less by as much.", "Only the neutral defect was calculated, though in a crystal with a gap a charged one may cost less.", "The values leave out spin–orbit coupling.", "The remaining notes are on the crystal's structure and ground state.", "With spin–orbit coupling a gap in r²SCAN is usually too narrow, so it needn't be nearer the real one than the gap without."], "caution": "Some of these results are doubtful; see the notes after them.", "structure": {"cell": {"a": 7.351, "b": 9.45, "c": 6.007, "beta": 113.42}, "sites": [["Bi", "2a", 0, -0.0005, 0], ["Ga", "4c", 0.2248, 0.2219, 0.5557], ["Al", "2a", 0, 0.554, 0], ["B", "2b", 0, 0.4998, 0.5], ["B", "2b", 0, 0.9442, 0.5], ["B", "4c", 0.222, 0.2776, 0.0556], ["O", "2b", 0, 0.0896, 0.5], ["O", "2b", 0, 0.3535, 0.5], ["O", "4c", 0.0672, 0.5717, 0.3461], ["O", "4c", 0.0919, 0.8763, 0.3731], ["O", "4c", 0.1719, 0.2013, 0.2169], ["O", "4c", 0.1975, 0.421, 0.0286], ["O", "4c", 0.1999, 0.7031, 0.0842]], "relaxed_in": "r²SCAN", "starting_structure": "a calculated one from the Materials Project"}, "values": {"formation_energy_with_its_atom_put_in_its_element_eV": 13.42, "the_same_with_no_atom_moved_eV": 14.97, "element_as": "fcc Al (space group Fm-3m)", "change_of_net_moment_muB": 1.0}, "ground_state": {"method": "r²SCAN", "program": "dft", "energy_above_hull_meV_per_atom": 8, "magnetic_order": "none"}, "notes_on_the_results": {"notes": ["Relaxing moves the nearest atoms: 6 O by 0.14 to 0.28 Å outwards. The distances that shorten by 0.4 Å or more, to under 3.6 Å, are 1 Bi–O from 3.12 to 2.52 Å, 1 Bi–O from 3.12 to 2.62 Å and 1 O–O from 3.24 to 2.83 Å.", "Some of its spins oppose each other, with up to 0.5 μB on one atom. The crystal's gap in r²SCAN is 4.57 eV, and the vacancy leaves 3.0 empty states about 0.3 eV above the valence band.", "Many real oxides, nitrides and halides trap a hole on one or two anions beside a cation's vacancy, and a functional without exact exchange tends to spread it. So such a vacancy's empty levels may lie much deeper in the gap, and nothing here shows that it is a shallow acceptor.", "A learned potential (PET-OMat) gave DFT its first guess. It also pushed the atoms around this vacancy to look for other minima, and the lowest that it reached in that way led DFT to a higher form. From the undistorted crystal, DFT reached the same energy. Seven further starting structures for DFT had a new bond between two of the vacancy's anions, or one anion moved into the empty site. Those gave no clearly lower form. Also relaxed: the same site from a pushed guess, 0.03 eV higher (its largest move is O's 0.84 Å and its shortest new contact is O–O at 1.46 Å); the same site from a starting structure with an anion in the empty site, 0.20 eV higher (its largest move is O's 1.39 Å and its shortest new contact is O–O at 1.36 Å); the same site from a starting structure with bonded anions, 0.41 eV higher (its largest move is O's 1.48 Å and its shortest new contact is O–O at 1.47 Å); the same site from a starting structure with bonded anions, 1.52 eV higher; the same site from a starting structure with an anion in the empty site, 1.66 eV higher; the same site from a starting structure with an anion in the empty site, 1.78 eV higher.", "The remaining notes are on the crystal's structure and ground state.", "Without spin–orbit coupling, a wide gap in r²SCAN of an oxide of Bi is typically within about 10% of the measured edge of absorption."]}, "run_times": {"this_property": ["The learned potential PET-OMat, relaxations of a supercell with a vacancy (119 atoms, 1 defect position): 2.3 min on 16 vCPUs (AMD EPYC).", "r²SCAN relaxation in a fixed cell, 21 runs (8 k-points): from 38 s (120 atoms, 5 steps) to 4.4 min (119 atoms, spin-polarised, 14 steps) on 16 vCPUs, summing to 46 min.", "r²SCAN single point, 33 runs: from 26 s (20 atoms, 162 k-points) to 3.1 min (119 atoms, 3×3×3 k-mesh, spin-polarised) on 16 vCPUs, summing to 40 min.", "r²SCAN single point (20 atoms, 48 k-points): 29 s on 4 vCPUs (Intel Xeon).", "Together these used 24 vCPU-hours.", "Its runs, timed or not, include those on the perfect crystal, but not any shared ones behind its element's energy."]}}